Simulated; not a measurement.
{"formula": "La2NiO4", "space_group": "Cmce", "property": "lattice thermal conductivity", "of": {"temperature_K": 300}, "method": {"name": "harmonic phonons by finite displacements in r²SCAN+U", "program": "Our DFT code for the forces and phonopy 4.13 for the interpolation, with our own scripts for the force constants and sums", "known_error": "In our tests of r²SCAN, 11 of 136 crystals with a measured structure had an imaginary mode, and in 7 crystals whose lowest mode was at 20i to 73i cm⁻¹, VASP's lay within 9 cm⁻¹ of it."}, "notes": ["Wavevectors q are in the reciprocal axes of the conventional cell.", "The remaining notes are on the crystal's structure and ground state.", "In our tests on oxides of divalent Mn or Ni, the gap in r²SCAN with a U was mostly too narrow, by up to 1.8 eV.", "r²SCAN+U can choose the wrong magnetic order, or give one to a crystal that really has none."], "structure": {"cell": {"a": 5.475, "b": 12.445, "c": 5.609}, "sites": [["La", "8f", 0, 0.1366, 0.4873], ["Ni", "4a", 0, 0, 0], ["O", "8e", 0.25, 0.4866, 0.25], ["O", "8f", 0, 0.1778, 0.0526]], "relaxed_in": "r²SCAN+U (U = 2.4 eV on Ni)", "starting_structure": "a measured one from the Crystallography Open Database"}, "values": {"conductivity_W_per_m_K": null}, "ground_state": {"method": "r²SCAN+U", "program": "our DFT code", "energy_above_hull_meV_per_atom": 10, "magnetic_order": "antiferromagnetic"}, "notes_on_the_results": {"notes": ["No conductivity was calculated, since the Boltzmann equation needs every phonon to be real.", "There are imaginary modes at 1 of the 6 wavevectors that were calculated. The lowest calculated mode is 40i cm⁻¹ at the zone-boundary point q = (1, 0, 0). It has 69% of its kinetic energy on O and 31% on La, and moves the atoms mostly along a. O moves furthest. So the crystal would distort at 0 K, unless zero-point motion prevents it. Heat can make such a structure stable, which harmonic phonons can't show."]}, "run_times": {"this_property": ["Our DFT code, r²SCAN+U single point, 62 runs (spin-polarised): from 41 s (14 atoms, 128 k-points) to 4.0 min (28 atoms, 64 k-points) on 16 vCPUs, summing to 1.8 h.", "Our DFT code, PBEsol+U single point (14 atoms, 50 k-points, spin-polarised): 13 s on 4 vCPUs (AMD EPYC).", "Our DFT code, PBEsol+U single point (14 atoms, 200 k-points, spin-polarised): 20 s on 16 vCPUs (Intel Xeon).", "Our DFT code, PBEsol+U relaxation (14 atoms, 50 k-points, spin-polarised, 7 steps): 39 s on 16 vCPUs (Intel Xeon).", "Our DFT code, PBEsol+U single point with band energies, 2 runs (14 atoms, 200 k-points, spin-polarised): 15 s (bands at 10 k-points) and 81 s (bands at 87 k-points) on 16 vCPUs.", "Our DFT code, PBEsol+U DFPT permittivity and Born charges with their ground state (14 atoms, 48 k-points, 192-point k-mesh for the field's response in a reduced basis, spin-polarised): 2.3 min on 16 vCPUs (AMD EPYC).", "phonopy, phonon spectrum and thermal properties from given force constants (14 atoms): 10 s on 4 vCPUs (Intel Xeon).", "phonopy, phonon density of states from given force constants (14 atoms): 4 s on 4 vCPUs (Intel Xeon).", "Together these used 30 vCPU-hours."]}}